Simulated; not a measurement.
{"formula": "Y2ScN3", "space_group": "Immm", "property": "point defect", "of": {"defect": "N vacancy", "site": ["N", "4j", 0.5, 0, 0.1577]}, "method": {"name": "HSE06 supercell at one k-point, with the atoms held where r²SCAN left them after a search in PBEsol, and corrected for its size", "program": "VASP 6.6.1, with our DFT code for the band gap and the permittivities, our DFT code for the step to the valence-band top, and pydefect 0.10.1 for the correction", "known_error": "Seven anion vacancies' levels were 0.5 eV from measured ones on average. Any check of this hybrid's levels against measurement, here or in the notes, used r²SCAN's step from the supercell's highest filled level to the valence-band top. None was repeated with the hybrid's own step, which is used here. That step is calculated in our DFT code, and is taken to be the same in VASP."}, "notes": ["Charges from +3 to +1 were calculated, in a supercell of 54 atoms whose images lie 10.1 Å apart. There, at one mean-value k-point, away from Γ, VASP relaxed six defect structures with PBEsol, and then, with r²SCAN, the best at each charge that the defect held. A relaxation stops, often at its first step in the second functional, once it is predicted to gain under 4 meV more in the first or 8 meV in the second, and that gain is counted. One that runs out of steps may have up to 50 meV left. The size correction (after Kumagai and Oba) uses a static permittivity taken as 81 to over 200 by axis. In our DFT code's perturbation theory with r²SCAN a polar vibration is imaginary, at 50i cm⁻¹, so the crystal has no static permittivity of its own, and that vibration is taken as real and very soft. Of two sites it is on the one that is lowest at a charge of +3, by 0.17 eV in PBEsol. Its other charges were started only there, and on another site its levels may differ."], "caution": "Some of these results are doubtful; see the notes after them.", "structure": {"cell": {"a": 3.366, "b": 4.789, "c": 10.121}, "sites": [["Y", "4i", 0, 0, 0.3346], ["Sc", "2a", 0, 0, 0], ["N", "2d", 0.5, 0, 0.5], ["N", "4j", 0.5, 0, 0.1577]], "relaxed_in": "r²SCAN", "starting_structure": "a calculated one from the Alexandria database"}, "values": {"host_band_gap_eV": 1.03, "stable_charges": null, "transition_levels": [{"charges": "+3/+2", "above_valence_band_eV": 0.2, "below_conduction_band_eV": 0.84}, {"charges": "+2/+1", "above_valence_band_eV": null, "below_conduction_band_eV": null}, {"charges": "+1/0", "above_valence_band_eV": null, "below_conduction_band_eV": null}]}, "ground_state": {"method": "r²SCAN", "program": "our DFT code", "energy_above_hull_meV_per_atom": 59, "magnetic_order": "none"}, "notes_on_the_results": {"notes": ["By its imaginary polar vibration the perfect crystal would distort at 0 K, and these numbers are for the undistorted form.", "VASP then ran HSE06 on three of the defect's structures and on the perfect cell, with the atoms held. Those are the states that were stable in r²SCAN or might become so, and the hybrid hasn't tested any other charge. The valence-band top is the perfect cell's highest level, moved by HSE06's own step from its k-point to the true top, and the gap of 1.0 eV is HSE06's by our DFT code. The step from the perfect cell's highest filled level to the valence-band top is 0.43 eV, by two HSE06 runs in our DFT code on r²SCAN's structures: the perfect supercell at its one k-point, and the crystal's own cell on a k-mesh. Having only one k-point shifts that level, usually downwards through the exact exchange, and counting the step from it cancels that error.", "As the Fermi level rises through the gap, the defect's charge seems to go from +3 to +2, then +1, then 0. (+3/+2) lies 0.20 eV above the valence-band top and 0.84 eV below the conduction-band bottom. (+2/+1) isn't settled: at a charge of +1, a further electron may well be held like the one before it, but this method can't show by how much. (+1/0) isn't settled: at a charge of +1, a further electron may well be held like the one before it, but this method can't show by how much. It isn't known whether the defect can turn negative.", "Counting from the valence-band top, the study from r²SCAN's energies, in the same gap, has (+3/+2) at 0.27 eV; (+2/+1) not settled; (+1/0) not settled. Not all of that study's levels are settled.", "At a charge of +3, its 2 nearest Sc (at first 2.32 Å away) move about 0.25 Å outwards, and its 4 nearest Y (at first 2.40 to 2.46 Å away) move about 0.15 Å outwards. At a charge of +2, with one unpaired electron and 77% of the atoms' spin on four Y and two Sc, its 2 nearest Sc (at first 2.32 Å away) move about 0.2 Å outwards, and its 4 nearest Y (at first 2.40 to 2.46 Å away) move about 0.1 Å outwards.", "That near the valence-band top, and at so high a charge, (+3/+2) may not lie in the gap at all, given the error of the correction for the cell's size.", "These further numbers aren't settled. By HSE06's own states, at +3, +2 and +1, (+2/+1) lies 0.16 eV inside the conduction band.", "The remaining notes are on the crystal's structure and ground state.", "In r²SCAN, a gap as narrow as this crystal's is often half the real one, or less."]}, "run_times": {"this_property": ["Our DFT code, r²SCAN single point (6 atoms, 120 k-points): 6 s on 4 vCPUs (AMD EPYC).", "Our DFT code, HSE06 single point with band energies (6 atoms, 243 k-points, bands at 6 k-points): 62 s on 16 vCPUs (AMD EPYC).", "Our DFT code, r²SCAN single point with band energies (6 atoms, 243 k-points, bands at 4 k-points): 6 s on 4 vCPUs (AMD EPYC).", "Our DFT code, r²SCAN DFPT Γ-point phonons, permittivity and Born charges with their ground state (6 atoms, 243 k-points, 1,944-point k-mesh for the density and further k-points of its own for the field's response): 32 s on 16 vCPUs (AMD EPYC).", "pydefect, finite-size charge corrections, 12 runs: 2 to 4 s each on 4 vCPUs, summing to 30 s.", "Our DFT code, HSE06 single point of the perfect supercell for the step to the valence-band top (54 atoms, 1 k-point): 10 s on 16 vCPUs (Intel Xeon).", "Our DFT code, HSE06 single point with band edges for the step to the valence-band top (6 atoms, 240 k-points): 10 s on 16 vCPUs (Intel Xeon).", "Its runs, timed or not, include those on the perfect crystal, and the semilocal search for the defect's structures."]}}